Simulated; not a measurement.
{"formula": "K2SO3", "space_group": "P-3m1", "property": "refractive index and optical absorption", "method": {"name": "r²SCAN by independent particles, moved to HSE06's gap, without excitons, local fields, phonons or spin–orbit coupling", "program": "dft", "known_error": "In our tests on 54 crystals with direct gaps over 1.2 eV, it missed the refractive index measured below the gap by 3% on average, while Abbe numbers were about a quarter too high, and absorption near the edge was often only half the measured."}, "notes": ["The onsets share the error of HSE06's gap. In our tests on 19 crystals other than halides to which it gave over 6 eV, HSE06 missed the measured gap, mostly an edge of absorption, by 0.65 eV on average, and was usually too narrow.", "Coordinates of k are in the reciprocal axes of the conventional cell.", "The remaining notes are on the crystal's structure and ground state.", "The gap in r²SCAN is typically 20 to 30% too narrow, by our tests."], "structure": {"cell": {"a": 5.945, "c": 6.953}, "sites": [["K", "1a", 0, 0, 0], ["K", "1b", 0, 0, 0.5], ["K", "2d", "1/3", "2/3", 0.1724], ["S", "2d", "1/3", "2/3", 0.6795], ["O", "6i", 0.1973, 0.8027, 0.7682]], "relaxed_in": "r²SCAN", "starting_structure": "a calculated one from the Materials Project"}, "values": {"refractive_index_at_long_wavelengths": 1.58, "electronic_permittivity": 2.51, "refractive_index_at_589_nm": 1.6, "refractive_index_at_589_nm_by_polarisation": {"across c": 1.62, "along c": 1.56}, "birefringence_at_long_wavelengths": 0.06, "birefringence_at_589_nm": 0.063, "abbe_number": 52, "onset_of_direct_absorption_at_1_per_μm_eV": 6.56, "onset_above_band_gap_eV": 0.19, "onset_of_direct_absorption_at_10_per_μm_eV": 6.59, "direct_absorption_at_589_nm_per_μm": 0, "efficiency_of_an_ideal_solar_cell_0.5_μm_thick_by_direct_absorption_percent": 0.0}, "ground_state": {"method": "r²SCAN", "program": "dft", "energy_above_hull_meV_per_atom": 86, "magnetic_order": "none"}, "notes_on_the_results": {"notes": ["Every transition is moved up by 1.01 eV, which makes the least direct gap 6.56 eV, as in HSE06. The band gap in HSE06 is 6.38 eV, and without phonons nothing is absorbed between the two.", "The transition across r²SCAN's least direct gap, at a point near k = (0.24, 0, 0.32), is weak: its Kane energy 2|p|²/m is 0.16 eV, as a mean over polarisations (0.06 across c and 0.36 along c). The first transition at that point whose mean Kane energy is 1 eV or more lies 0.24 eV higher. But absorption is strong just above that gap, so the transition across the least direct gap doesn't describe the edge.", "Up to 14 eV, the mean ε₂, smoothed, has 6 peaks, of which the lowest in energy and the most prominent are 2.0 at 6.8 eV, 2.3 at 8.4 eV, 2.4 at 11.1 eV and 2.1 at 12.6 eV."]}, "run_times": {"this_property": ["HSE06 single point with band energies (12 atoms, 36 k-points, bands at 4 k-points): 27 s on 16 vCPUs (AMD EPYC).", "r²SCAN single point with independent-particle optics, 2 runs (12 atoms, 100 k-points): 6 s (1 k-point for the optics, 29 empty bands) and 3.8 min (46 empty bands) on 4 vCPUs (AMD EPYC).", "Together these used 23 vCPU-minutes."]}}